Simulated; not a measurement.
{"series": "Ions by the loss of Cl from SbClBrₙ, in the gas", "what_changes": "the number of Br ligands, n", "about": "These values are gathered from the members' own records, and the series may have further members that aren't given here. A pair of members is compared in the methods that have both. The methods disagree on it if two put it in opposite orders, each by more than any stated margin, and it's otherwise too close to tell if one is within that margin. Signs are counted likewise. A percentage is null where the mean size is within the margin. Agreement between methods doesn't show that they're right.", "quantities": [{"quantity": "the threshold at 0 K of dissociative attachment, with the electron on what is lost, in eV", "methods_and_checks": ["A threshold is the least energy that an electron has to bring for the parts at rest, with no barrier or resonance calculated, and a negative one means that the step gives out energy. Single points in PySCF, in a triple-zeta basis with diffuse functions (quadruple zeta for CCSD(T)), on ωB97X-D3(BJ) structures, with a shared spin–orbit shift and, unless the value is vertical, zero-point energy. A member may never have been made. Each ion has the lowest form that any start reached. Other isomers weren't searched for, and may lie lower. Thresholds of attachment aren't checked against measurements."], "members": [{"member": "e⁻ + SbCl → Sb + Cl⁻", "ωB97M-V": -0.43, "PBE0-D3(BJ)": -0.34, "r²SCAN-D4": -0.35, "B2GP-PLYP-D3(BJ)": -0.43, "CCSD(T)": -0.54}, {"member": "e⁻ + SbClBr → SbBr + Cl⁻", "ωB97M-V": -0.39, "PBE0-D3(BJ)": -0.3, "r²SCAN-D4": -0.33, "B2GP-PLYP-D3(BJ)": -0.37, "CCSD(T)": -0.41}, {"member": "e⁻ + SbClBr2 → SbBr2 + Cl⁻", "ωB97M-V": -0.32, "PBE0-D3(BJ)": -0.23, "r²SCAN-D4": -0.26, "B2GP-PLYP-D3(BJ)": -0.26, "CCSD(T)": -0.25}], "agreement": {"margin": 0.05, "all methods": {"on_each_member's_sign": {"agree": 3, "disagree": 0}, "on_each_pair's_order": {"agree": 2, "disagree": 0, "too_close_to_tell": 1}}, "PBE0-D3(BJ) against ωB97M-V": {"on_each_member's_sign": {"agree": 3, "disagree": 0}, "on_each_pair's_order": {"agree": 2, "disagree": 0, "too_close_to_tell": 1}, "mean_difference": 0.09, "mean_absolute_difference_as_percent_of_the_mean_size": 23.7, "mean_absolute_difference_in_changes_between_members_as_percent_of_their_mean_size": 0.0}, "r²SCAN-D4 against ωB97M-V": {"on_each_member's_sign": {"agree": 3, "disagree": 0}, "on_each_pair's_order": {"agree": 2, "disagree": 0, "too_close_to_tell": 1}, "mean_difference": 0.0667, "mean_absolute_difference_as_percent_of_the_mean_size": 17.5, "mean_absolute_difference_in_changes_between_members_as_percent_of_their_mean_size": 18.2}, "B2GP-PLYP-D3(BJ) against ωB97M-V": {"on_each_member's_sign": {"agree": 3, "disagree": 0}, "on_each_pair's_order": {"agree": 2, "disagree": 0, "too_close_to_tell": 1}, "mean_difference": 0.0267, "mean_absolute_difference_as_percent_of_the_mean_size": 7.0, "mean_absolute_difference_in_changes_between_members_as_percent_of_their_mean_size": 54.5}, "CCSD(T) against ωB97M-V": {"on_each_member's_sign": {"agree": 3, "disagree": 0}, "on_each_pair's_order": {"agree": 2, "disagree": 0, "too_close_to_tell": 1}, "mean_difference": -0.02, "mean_absolute_difference_as_percent_of_the_mean_size": 17.5, "mean_absolute_difference_in_changes_between_members_as_percent_of_their_mean_size": 163.6}}}, {"quantity": "the threshold at 0 K of dissociative ionisation, in eV", "methods_and_checks": ["A threshold is the least energy that an electron has to bring for the parts at rest, with no barrier or resonance calculated, and a negative one means that the step gives out energy. Single points in PySCF, in a triple-zeta basis with diffuse functions (quadruple zeta for CCSD(T)), on ωB97X-D3(BJ) structures, with a shared spin–orbit shift and, unless the value is vertical, zero-point energy. A member may never have been made. Each ion has the lowest form that any start reached. Other isomers weren't searched for, and may lie lower. The check that follows covers only the members that are marked as within it. On 16 measured thresholds of dissociative ionisation (of halomethanes, three hydrides and three carbonyls), ωB97M-V is off by a mean of 0.25 eV (2.1%), which passes the limit of 3% that was set beforehand, as do its trends."], "members": [{"member": "e⁻ + SbCl → Sb⁺ + Cl + 2 e⁻", "note": "One determinant may give only part of the spin–orbit lowering of the free Sb⁺, so thresholds that produce it may be too high.", "ωB97M-V": 11.74, "PBE0-D3(BJ)": 11.92, "r²SCAN-D4": 12.09, "B2GP-PLYP-D3(BJ)": 11.68, "CCSD(T)": 11.69}, {"member": "e⁻ + SbClBr → SbBr⁺ + Cl + 2 e⁻", "ωB97M-V": 11.41, "PBE0-D3(BJ)": 11.47, "r²SCAN-D4": 11.54, "B2GP-PLYP-D3(BJ)": 11.32, "CCSD(T)": 11.34}, {"member": "e⁻ + SbClBr2 → SbBr2⁺ + Cl + 2 e⁻", "ωB97M-V": 11.42, "PBE0-D3(BJ)": 11.39, "r²SCAN-D4": 11.41, "B2GP-PLYP-D3(BJ)": 11.3, "CCSD(T)": 11.35}], "agreement": {"margin": 0.05, "all methods": {"on_each_member's_sign": {"agree": 3, "disagree": 0}, "on_each_pair's_order": {"agree": 2, "disagree": 0, "too_close_to_tell": 1}}, "PBE0-D3(BJ) against ωB97M-V": {"on_each_member's_sign": {"agree": 3, "disagree": 0}, "on_each_pair's_order": {"agree": 2, "disagree": 0, "too_close_to_tell": 1}, "mean_difference": 0.07, "mean_absolute_difference_as_percent_of_the_mean_size": 0.8, "mean_absolute_difference_in_changes_between_members_as_percent_of_their_mean_size": 63.6}, "r²SCAN-D4 against ωB97M-V": {"on_each_member's_sign": {"agree": 3, "disagree": 0}, "on_each_pair's_order": {"agree": 2, "disagree": 0, "too_close_to_tell": 1}, "mean_difference": 0.157, "mean_absolute_difference_as_percent_of_the_mean_size": 1.4, "mean_absolute_difference_in_changes_between_members_as_percent_of_their_mean_size": 109.1}, "B2GP-PLYP-D3(BJ) against ωB97M-V": {"on_each_member's_sign": {"agree": 3, "disagree": 0}, "on_each_pair's_order": {"agree": 2, "disagree": 0, "too_close_to_tell": 1}, "mean_difference": -0.09, "mean_absolute_difference_as_percent_of_the_mean_size": 0.8, "mean_absolute_difference_in_changes_between_members_as_percent_of_their_mean_size": 18.2}, "CCSD(T) against ωB97M-V": {"on_each_member's_sign": {"agree": 3, "disagree": 0}, "on_each_pair's_order": {"agree": 2, "disagree": 0, "too_close_to_tell": 1}, "mean_difference": -0.0633, "mean_absolute_difference_as_percent_of_the_mean_size": 0.5, "mean_absolute_difference_in_changes_between_members_as_percent_of_their_mean_size": 6.1}}}, {"quantity": "the threshold at 0 K of dissociative attachment, with the electron on what remains, in eV", "methods_and_checks": ["A threshold is the least energy that an electron has to bring for the parts at rest, with no barrier or resonance calculated, and a negative one means that the step gives out energy. Single points in PySCF, in a triple-zeta basis with diffuse functions (quadruple zeta for CCSD(T)), on ωB97X-D3(BJ) structures, with a shared spin–orbit shift and, unless the value is vertical, zero-point energy. A member may never have been made. Each ion has the lowest form that any start reached. Other isomers weren't searched for, and may lie lower. Thresholds of attachment aren't checked against measurements."], "members": [{"member": "e⁻ + SbCl → Sb⁻ + Cl", "ωB97M-V": 2.09, "PBE0-D3(BJ)": 2.13, "r²SCAN-D4": 2.14, "B2GP-PLYP-D3(BJ)": 2.11, "CCSD(T)": 2.0}, {"member": "e⁻ + SbClBr → SbBr⁻ + Cl", "ωB97M-V": 1.58, "PBE0-D3(BJ)": 1.67, "r²SCAN-D4": 1.73, "B2GP-PLYP-D3(BJ)": 1.61, "CCSD(T)": 1.53}, {"member": "e⁻ + SbClBr2 → SbBr2⁻ + Cl", "note": "The methods disagree on the spin of SbBr2⁻: the singlet is lower in ωB97M-V, by up to 0.03 eV. The relaxed SbBr2⁻ is taken as the triplet in every method.", "ωB97M-V": 1.31, "PBE0-D3(BJ)": 1.31, "r²SCAN-D4": 1.32, "B2GP-PLYP-D3(BJ)": 1.3, "CCSD(T)": 1.28}], "agreement": {"margin": 0.05, "all methods": {"on_each_member's_sign": {"agree": 3, "disagree": 0}, "on_each_pair's_order": {"agree": 3, "disagree": 0}}, "PBE0-D3(BJ) against ωB97M-V": {"on_each_member's_sign": {"agree": 3, "disagree": 0}, "on_each_pair's_order": {"agree": 3, "disagree": 0}, "mean_difference": 0.0433, "mean_absolute_difference_as_percent_of_the_mean_size": 2.6, "mean_absolute_difference_in_changes_between_members_as_percent_of_their_mean_size": 11.5}, "r²SCAN-D4 against ωB97M-V": {"on_each_member's_sign": {"agree": 3, "disagree": 0}, "on_each_pair's_order": {"agree": 3, "disagree": 0}, "mean_difference": 0.07, "mean_absolute_difference_as_percent_of_the_mean_size": 4.2, "mean_absolute_difference_in_changes_between_members_as_percent_of_their_mean_size": 17.9}, "B2GP-PLYP-D3(BJ) against ωB97M-V": {"on_each_member's_sign": {"agree": 3, "disagree": 0}, "on_each_pair's_order": {"agree": 3, "disagree": 0}, "mean_difference": 0.0133, "mean_absolute_difference_as_percent_of_the_mean_size": 1.2, "mean_absolute_difference_in_changes_between_members_as_percent_of_their_mean_size": 5.1}, "CCSD(T) against ωB97M-V": {"on_each_member's_sign": {"agree": 3, "disagree": 0}, "on_each_pair's_order": {"agree": 3, "disagree": 0}, "mean_difference": -0.0567, "mean_absolute_difference_as_percent_of_the_mean_size": 3.4, "mean_absolute_difference_in_changes_between_members_as_percent_of_their_mean_size": 7.7}}}]}